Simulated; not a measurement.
{"formula": "Tl3U2NpS6", "space_group": "C2/m", "property": "Mössbauer parameters", "of": {"nucleus": "237Np"}, "method": {"name": "r²SCAN+rVV10", "program": "dft", "known_error": "In our tests its isomer shifts missed 6 measured ones by 6 mm/s on average, of a range of 92."}, "notes": ["The parameters are for atoms at rest. They are calculated with harder PAW data than usual. Velocities are for the γ ray of 59.54 keV. The coupling is eQVzz, for the ground level's tabulated quadrupole moment Q of +3886 mb (Stone, IAEA, INDC(NDS)-0833, 2021).", "The isomer shift is against NpAl₂, from the density at the nucleus by a straight line that is fitted to the measured shifts of 6 sites. So few sites, of which only one is in a metal, make the known error itself unsure. The one of Np(VI) was missed by 16 mm/s when it was left out of the fit. We haven't compared this nucleus's calculated couplings with measured ones.", "Spin–orbit coupling is left out, which can move the gradients at and beside Tl, U and Np. In our tests it moved some heavy elements' by next to nothing, and Bi's in Bi₂Se₃ by over half.", "The gradients are those of the magnetic state, whose order, uneven filling of the orbitals or slight distortion can give a site a gradient or an asymmetry that the structure's symmetry forbids.", "The remaining notes are on the crystal's structure and ground state.", "A partly filled 5f shell has several states in r²SCAN, and a calculation can end in one that is up to 0.1 eV per atom above the lowest, with another gap and another ranking of the magnetic orders.", "The ground state's moments on uranium and neptunium are the spins alone, without the orbital moments that spin–orbit coupling brings. The real moments on uranium and neptunium, and their order, may be quite different, or they may vanish.", "r²SCAN puts the filled 5f levels of uranium and neptunium too high and the empty ones too low, so the real gap may be much wider than r²SCAN's.", "With spin–orbit coupling a gap in r²SCAN+rVV10 is usually too narrow, so it needn't be nearer the real one than the gap without.", "r²SCAN+rVV10 can choose the wrong magnetic order, or give one to a crystal that really has none."], "values": {"sites": {"Np": {"isomer_shift_mm_per_s": 22, "quadrupole_coupling_mm_per_s": null}}}, "structure": {"cell": {"a": 7.066, "b": 12.224, "c": 7.856, "beta": 107.48}, "sites": [["Tl", "2a", 0, 0, 0], ["Tl", "4g", 0, 0.3342, 0], ["U", "4h", 0, 0.1673, 0.5], ["Np", "2d", 0, 0.5, 0.5], ["S", "4i", 0.2333, 0, 0.7029], ["S", "8j", 0.236, 0.3324, 0.7056]], "relaxed_in": "r²SCAN+rVV10", "starting_structure": "a calculated one from the Alexandria database"}, "ground_state": {"method": "r²SCAN+rVV10", "program": "dft", "energy_above_hull_meV_per_atom": 50, "magnetic_order": "antiferromagnetic"}, "notes_on_the_results": {"notes": ["At Np the calculation gives a quadrupole coupling eQVzz of +23.19 mm/s, from Vzz = +11.8 at 64° to its shortest bond (to S) and η = 0.06, with Vzz in 10²¹ V/m².", "No quadrupole coupling is given as a value, since the f shell may be partly filled, and this calculation can't be relied on for which of its orbitals are filled.", "No hyperfine field is given, since at Np it usually comes mostly from the 5f electrons' orbital moment, which needs spin–orbit coupling."]}, "run_times": {"this_property": ["r²SCAN+rVV10 single point with electric field gradients (24 atoms, 96 k-points, spin-polarised, 800 eV cutoff): 19 min on 32 vCPUs (Intel Xeon)."]}}